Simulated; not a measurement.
{"material": "amorphous SiO₂/largely crystalline HfO₂ with an oxide layer of Yb", "family": "dipole layers between amorphous silica and largely crystalline hafnia", "design": {"dopant": "Yb", "codopant": null, "share": 50}, "added_cations_1e14_per_cm2": {"Yb": 7.26}, "method": "Learned potentials made this structure. NEP89 quenched the two films, and PET-MAD relaxed them, and then, with every mass set to 25 u, melted the middle of the stack at 5000 K, held it at 3200 K for 4.5 ps, cooled it to 1400 K in 9 ps and then to 100 K, and relaxed it. r²SCAN in VASP at 420 eV (PAW, Γ point, dipole correction) then relaxed it for up to 12 steps, towards 0.12 eV/Å. Atoms tagged 0 stayed where the potentials put them, and those tagged 2 moved as one body. A threshold shift is the vacuum step of a blank, which is the same stack with a layer of HfO₂, less this stack's. The learned potential is poor for open 4f shells, so it melted Lu in place of Yb, and only the DFT relaxation tells the two apart. There Yb is trivalent, with its 4f electrons held in the core, so their levels are left out of the gap. Our DFT code has no PAW file of Eu, Gd or Yb with 4f in the core, so VASP calculated these cells. The undoped ones are our DFT code's.", "check_against_measurements": "This method missed its check: for six elements, differences between mean shifts were 0.32 V off, where 0.25 was allowed and predicting no change gives 0.44. That supports a large change's direction, and not its size. The other quantities are unchecked. No measured shift was compared for Yb.", "limits": "There is no silicon channel, gate metal or fixed charge, and the layer was put at the interface by hand. The potentials have no explicit long-range electrostatics. PET-MAD's energies favour large dipoles more than r²SCAN's do, so it probably exaggerates differences between layers. The slab's free faces can set its gap. The melt's height is fixed by an assumed volume for each oxide, which the added thickness mostly repeats.", "note": "This is one small glass. Its step scatters from glass to glass by 0.6 to 1.2 V, depending on the layer, so only the mean of many is a prediction. A state's shares are of its weight inside VASP's PAW spheres, and another division would give other shares.", "zero_of_the_shifts": "The blank only adds HfO₂ to HfO₂, which should shift nothing, yet its vacuum step lies 0.26 ± 0.05 V from that of the stack with no layer, for an unknown cause. So the zero of these shifts is unsure by about that much, and those from the blank were mostly more negative than the measured ones.", "threshold_shift_of_all_cells_V": {"mean": -0.272, "standard_error": 0.088, "cells": 127, "mean_from_the_stack_with_no_layer": -0.004}, "r2SCAN": {"vacuum_step_hafnia_less_silica_eV": -1.649, "slab_gap_eV": 3.925, "highest_filled_state_shares": {"Si": 0.0, "O": 0.95, "Hf": 0.05, "Yb": 0.0}, "lowest_empty_state_shares": {"Si": 0.0, "O": 0.2, "Hf": 0.8, "Yb": 0.0}, "threshold_shift_V": -0.753, "largest_force_left_eV_per_angstrom": 0.095, "dopants": {"Yb": {"effective_coordination_number": 5.25, "oxygen_bond_angstrom": 2.199, "share_of_its_oxygens_on_Si": 0.7, "share_of_its_oxygens_on_Hf": 0.48}}, "Si_O_Si_bridges": 35, "oxygens_on_one_Si": 26, "O_O_bonds": 0}, "structure_from_the_learned_potentials": {"cell_angstrom": [10.5, 10.5, 29.0], "elements": "Si O O O O O Si Si Si O O Si O O O O Si O Si O O Si Si O O O Si O O Si O O Si Si O Si O Si O O Si Si Si O O O O O Si O O O O O O O O O Si O O O Si O Si O Si O O O Si O Hf Hf Hf O O O O O O O O O O O O Hf Hf Hf O O Hf Hf Hf O Hf Hf O Hf Hf O O O O O Hf O O O Hf Hf O Hf O O O Hf O Hf O O O O O O O O Hf O O O O O O Hf Hf Hf O Hf O O O O Yb O O O Yb O O O Yb Yb O O Yb O Yb O O Yb Yb O", "tags": "11100010111010010101100000010100011110001100100101010010101101101001010122221122211221111112112221212121112211112111221221111222221221212221112211111111111111111111", "positions_angstrom": [[8.51, 2.407, 15.035], [8.952, 5.127, 9.893], [5.35, 9.328, 10.234], [1.648, 9.165, 5.652], [3.771, 7.743, 5.275], [7.476, 1.032, 5.916], [4.209, 0.429, 16.677], [8.667, 5.42, 8.329], [8.131, 10.107, 13.63], [1.531, 2.62, 11.74], [3.935, 3.14, 10.983], [5.131, 8.196, 6.062], [5.161, 9.906, 15.875], [7.151, 5.95, 8.209], [3.136, 3.356, 7.218], [8.129, 6.507, 13.18], [9.757, 3.975, 6.306], [6.314, 3.851, 11.074], [4.71, 3.02, 7.19], [3.548, 7.916, 15.063], [1.961, 4.171, 9.51], [0.182, 9.459, 6.268], [2.316, 7.725, 5.971], [6.136, 0.165, 7.938], [9.752, 8.157, 5.931], [8.655, 4.036, 7.495], [6.038, 0.501, 6.378], [10.441, 0.376, 10.261], [9.465, 2.635, 5.501], [2.384, 3.794, 11.048], [4.958, 1.707, 6.252], [1.26, 6.576, 5.552], [10.224, 6.617, 6.116], [3.773, 9.073, 10.624], [3.974, 8.5, 17.849], [5.376, 2.758, 10.295], [6.666, 9.972, 13.072], [5.891, 5.716, 7.22], [1.317, 1.88, 8.519], [0.708, 3.971, 7.023], [6.287, 10.486, 9.585], [3.427, 2.026, 14.36], [0.189, 0.71, 8.678], [9.818, 6.382, 7.688], [8.645, 2.15, 11.02], [0.458, 9.828, 7.844], [9.933, 0.17, 5.553], [5.869, 1.263, 10.516], [9.016, 1.282, 6.269], [4.43, 0.837, 18.226], [6.062, 6.858, 6.046], [6.279, 7.686, 14.728], [9.345, 1.273, 7.89], [4.539, 5.926, 8.111], [3.477, 7.634, 9.918], [2.402, 7.455, 7.581], [2.9, 10.369, 10.194], [9.585, 5.311, 5.378], [6.561, 6.578, 13.588], [2.686, 5.106, 11.989], [4.741, 8.423, 7.632], [9.199, 10.388, 12.406], [9.329, 5.892, 17.385], [5.104, 2.772, 8.734], [8.905, 0.6, 10.94], [5.697, 9.625, 5.555], [1.774, 3.389, 8.088], [8.263, 0.781, 14.785], [5.662, 4.224, 6.62], [3.298, 8.86, 12.183], [3.788, 7.325, 8.388], [7.853, 10.258, 10.011], [4.362, 4.547, 23.286], [7.863, 9.8, 23.304], [6.112, 1.883, 22.189], [7.862, 0.768, 21.911], [2.839, 7.372, 20.154], [6.172, 5.061, 14.077], [6.114, 8.506, 23.673], [4.364, 3.294, 21.701], [7.866, 8.549, 21.718], [9.501, 1.542, 20.096], [9.487, 5.272, 15.857], [6.11, 5.695, 23.718], [6.109, 0.449, 23.725], [7.283, 3.018, 15.815], [8.994, 9.56, 19.041], [9.615, 6.959, 14.588], [4.396, 2.498, 19.368], [4.64, 8.563, 19.68], [6.2, 2.008, 20.042], [4.362, 0.767, 21.904], [0.964, 3.251, 19.322], [2.846, 4.965, 17.232], [4.362, 9.802, 23.3], [0.862, 0.768, 21.904], [0.862, 4.549, 23.291], [7.797, 7.749, 19.287], [4.365, 8.547, 21.717], [1.106, 6.745, 19.355], [7.861, 4.547, 23.289], [4.299, 1.833, 15.774], [2.612, 0.452, 23.722], [2.555, 2.159, 20.092], [7.772, 0.735, 17.502], [1.133, 8.801, 18.756], [2.614, 7.137, 22.198], [9.609, 3.255, 23.664], [10.345, 5.095, 18.421], [1.874, 6.669, 17.502], [0.27, 10.182, 19.788], [8.55, 9.614, 16.654], [9.615, 8.508, 23.674], [7.641, 0.717, 19.428], [1.668, 3.198, 17.392], [6.348, 9.676, 19.712], [7.863, 6.023, 21.906], [9.612, 1.886, 22.193], [2.628, 0.051, 16.435], [9.614, 7.138, 22.199], [2.614, 5.696, 23.719], [10.491, 10.122, 16.468], [9.674, 7.198, 20.069], [8.995, 3.226, 13.699], [4.665, 5.82, 16.592], [2.614, 3.256, 23.656], [0.858, 3.295, 21.707], [9.614, 0.451, 23.725], [2.612, 1.884, 22.187], [7.862, 3.296, 21.704], [7.939, 6.039, 18.178], [9.612, 5.696, 23.719], [0.864, 6.02, 21.905], [2.184, 4.816, 19.35], [0.863, 8.546, 21.717], [1.009, 1.355, 16.571], [0.862, 9.802, 23.3], [6.113, 7.138, 22.197], [6.111, 3.254, 23.658], [5.17, 7.749, 16.419], [5.976, 7.133, 19.997], [4.194, 3.368, 13.908], [4.364, 6.02, 21.9], [2.612, 8.508, 23.671], [4.816, 4.757, 12.38], [2.243, 5.062, 15.287], [9.666, 7.487, 16.85], [9.899, 2.421, 15.937], [1.924, 0.541, 11.838], [0.244, 5.72, 13.464], [0.856, 7.953, 14.607], [5.404, 6.837, 12.473], [8.445, 4.106, 11.618], [1.679, 8.566, 16.535], [4.442, 3.689, 17.859], [1.841, 2.186, 14.758], [0.435, 3.966, 14.647], [8.655, 8.898, 14.634], [4.794, 9.276, 13.7], [7.053, 8.378, 17.411], [0.868, 1.133, 18.575], [5.473, 3.884, 15.761], [2.258, 6.614, 13.739], [3.515, 0.739, 13.38]]}, "structure_after_r2SCAN": {"cell_angstrom": [10.5, 10.5, 29.0], "elements": "Si O O O O O Si Si Si O O Si O O O O Si O Si O O Si Si O O O Si O O Si O O Si Si O Si O Si O O Si Si Si O O O O O Si O O O O O O O O O Si O O O Si O Si O Si O O O Si O Hf Hf Hf O O O O O O O O O O O O Hf Hf Hf O O Hf Hf Hf O Hf Hf O Hf Hf O O O O O Hf O O O Hf Hf O Hf O O O Hf O Hf O O O O O O O O Hf O O O O O O Hf Hf Hf O Hf O O O O Yb O O O Yb O O O Yb Yb O O Yb O Yb O O Yb Yb O", "tags": "11100010111010010101100000010100011110001100100101010010101101101001010122221122211221111112112221212121112211112111221221111222221221212221112211111111111111111111", "positions_angstrom": [[8.498, 2.519, 14.899], [8.969, 5.149, 9.885], [5.246, 9.36, 10.228], [1.648, 9.165, 5.652], [3.771, 7.743, 5.275], [7.476, 1.032, 5.916], [4.186, 0.552, 16.476], [8.667, 5.42, 8.329], [8.092, 10.199, 13.523], [1.475, 2.68, 11.67], [3.897, 3.194, 10.936], [5.131, 8.196, 6.062], [5.136, 10.03, 15.672], [7.151, 5.95, 8.209], [3.136, 3.356, 7.218], [8.114, 6.666, 13.059], [9.757, 3.975, 6.306], [6.289, 3.866, 11.028], [4.71, 3.02, 7.19], [3.507, 8.046, 14.883], [1.934, 4.226, 9.469], [0.182, 9.459, 6.268], [2.316, 7.725, 5.971], [6.136, 0.165, 7.938], [9.752, 8.157, 5.931], [8.655, 4.036, 7.495], [6.038, 0.501, 6.378], [10.408, 0.392, 10.245], [9.465, 2.635, 5.501], [2.349, 3.848, 10.999], [4.958, 1.707, 6.252], [1.26, 6.576, 5.552], [10.224, 6.617, 6.116], [3.665, 9.084, 10.584], [3.891, 8.645, 17.578], [5.343, 2.758, 10.291], [6.639, 10.1, 12.929], [5.891, 5.716, 7.22], [1.317, 1.88, 8.519], [0.708, 3.971, 7.023], [6.233, 10.486, 9.583], [3.413, 2.144, 14.173], [0.189, 0.71, 8.678], [9.818, 6.382, 7.688], [8.586, 2.164, 10.929], [0.458, 9.828, 7.844], [9.933, 0.17, 5.553], [5.812, 1.259, 10.528], [9.016, 1.282, 6.269], [4.364, 0.934, 18.043], [6.062, 6.858, 6.046], [6.205, 7.839, 14.522], [9.345, 1.273, 7.89], [4.539, 5.926, 8.111], [3.428, 7.626, 9.908], [2.402, 7.455, 7.581], [2.78, 10.364, 10.141], [9.585, 5.311, 5.378], [6.535, 6.728, 13.4], [2.647, 5.181, 11.896], [4.741, 8.423, 7.632], [9.201, 10.438, 12.341], [9.249, 6.02, 17.214], [5.104, 2.772, 8.734], [8.859, 0.615, 10.877], [5.697, 9.625, 5.555], [1.774, 3.389, 8.088], [8.237, 0.894, 14.65], [5.662, 4.224, 6.62], [3.162, 8.863, 12.14], [3.788, 7.325, 8.388], [7.8, 10.241, 9.998], [4.288, 4.773, 22.961], [7.788, 10.025, 22.979], [6.038, 2.108, 21.864], [7.788, 0.993, 21.587], [2.763, 7.58, 19.858], [6.142, 5.214, 13.904], [6.039, 8.731, 23.348], [4.289, 3.52, 21.376], [7.791, 8.774, 21.394], [9.441, 1.714, 19.8], [9.465, 5.394, 15.698], [6.036, 5.92, 23.394], [6.034, 0.674, 23.4], [7.254, 3.156, 15.632], [8.926, 9.742, 18.756], [9.589, 7.083, 14.441], [4.332, 2.653, 19.112], [4.574, 8.828, 19.386], [6.145, 2.199, 19.752], [4.288, 0.992, 21.579], [0.888, 3.462, 19.024], [2.817, 5.138, 16.993], [4.287, 10.027, 22.976], [0.787, 0.994, 21.58], [0.788, 4.774, 22.967], [7.719, 7.923, 19.017], [4.29, 8.772, 21.393], [1.045, 6.924, 19.081], [7.786, 4.772, 22.965], [4.298, 1.95, 15.578], [2.538, 0.677, 23.397], [2.497, 2.372, 19.804], [7.691, 0.903, 17.258], [1.077, 8.986, 18.494], [2.539, 7.363, 21.874], [9.534, 3.481, 23.34], [10.245, 5.213, 18.271], [1.776, 6.802, 17.239], [0.204, 10.349, 19.514], [8.524, 9.793, 16.483], [9.541, 8.733, 23.35], [7.581, 0.906, 19.168], [1.576, 3.408, 17.1], [6.298, 9.877, 19.424], [7.788, 6.248, 21.581], [9.537, 2.111, 21.868], [2.605, 0.2, 16.214], [9.539, 7.364, 21.875], [2.54, 5.921, 23.394], [10.471, 10.271, 16.239], [9.61, 7.41, 19.774], [9.018, 3.321, 13.568], [4.649, 5.962, 16.414], [2.539, 3.481, 23.332], [0.783, 3.521, 21.382], [9.539, 0.676, 23.401], [2.538, 2.11, 21.863], [7.787, 3.521, 21.379], [7.841, 6.174, 17.973], [9.538, 5.921, 23.394], [0.789, 6.246, 21.58], [2.129, 5.004, 19.077], [0.788, 8.771, 21.393], [0.988, 1.479, 16.362], [0.788, 10.028, 22.975], [6.038, 7.363, 21.873], [6.036, 3.479, 23.334], [5.135, 7.872, 16.218], [5.882, 7.376, 19.71], [4.196, 3.476, 13.727], [4.289, 6.246, 21.576], [2.538, 8.733, 23.347], [4.792, 4.888, 12.22], [2.275, 5.23, 15.06], [9.611, 7.608, 16.706], [9.877, 2.543, 15.793], [1.811, 0.595, 11.771], [0.22, 5.843, 13.344], [0.797, 8.116, 14.416], [5.409, 6.957, 12.249], [8.404, 4.107, 11.562], [1.688, 8.718, 16.31], [4.362, 3.79, 17.586], [1.827, 2.313, 14.564], [0.455, 4.119, 14.551], [8.594, 8.993, 14.523], [4.759, 9.411, 13.537], [7.004, 8.535, 17.174], [0.851, 1.302, 18.343], [5.44, 4.012, 15.562], [2.211, 6.822, 13.505], [3.49, 0.84, 13.209]]}, "run_times": ["melt and quench of 2 cells with the learned potential PET-MAD, 64 runs (164 atoms): 2,050 to 5,884 s each on 4 vCPUs (AMD EPYC, Intel Xeon).", "r²SCAN relaxation in VASP, 128 runs (164 atoms): 921 to 14,231 s each on 16 vCPUs (AMD EPYC, Intel Xeon).", "HSE06 single point in VASP, 4 runs (164 atoms): 1,206 to 1,840 s each on 16 vCPUs (AMD EPYC)."]}